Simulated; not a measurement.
{"series": "Permittivity and gap: perovskite SrTiO₃ with 4 M for Sr and 4 Zr for Ti in 8 formula units, with its cations in a quasi-random order, stress-free", "what_changes": "M", "about": "These values are gathered from the members' own records, and the series may have further members that aren't given here. A pair of members is compared in the methods that have both. The methods disagree on it if two put it in opposite orders, each by more than any stated margin, and it's otherwise too close to tell if one is within that margin. Signs are counted likewise. A percentage is null where the mean size is within the margin. Agreement between methods doesn't show that they're right.", "quantities": [{"quantity": "1000 over the mean static permittivity", "methods_and_checks": ["DFT in VASP at 0 K, in small ordered cells, from structures that the learned potential PET-MAD proposed. Each functional has its own relaxations. A ferroelectric cell's permittivity is that of one frozen domain. So a dopant or strain that makes it more polar can lower it here, and yet raise it at room temperature, by bringing the Curie point nearer. No such permittivity has a check against measurements. Of the checks against measurements that bear on such cells, r²SCAN+rVV10 passed 2 and missed 3, as the members' records say. It missed the check of changes with doping and alloying. A doped cell is one arrangement in one shape of cell, either of which can decide the sign of a change. Undoped SrTiO₃ is slightly ferroelectric here in r²SCAN+rVV10 and PBEsol, but not in the LDA, so a change that undoes this can raise its permittivity. The real crystal isn't polar even when cold, because of its ions' quantum motion, which is left out here."], "members": [{"member": "Ba", "note": "As the cell repeats, its added Ba and Zr atoms form an endless network of sites under 4 Å apart. By formal charges, its ions' shifts give a polarisation in µC/cm² of 13 in r²SCAN+rVV10, 14.4 in PBEsol and 12.5 in the LDA. Its own record lists a doubt.", "r²SCAN+rVV10": 16.4, "PBEsol": 14.6, "LDA": 15.7}, {"member": "Ca", "note": "As the cell repeats, its added Ca and Zr atoms form an endless network of sites under 4 Å apart. By formal charges, its ions' shifts give a polarisation in µC/cm² of 6.9 in r²SCAN+rVV10, 7.4 in PBEsol and 6.2 in the LDA. Its own record lists a doubt.", "r²SCAN+rVV10": 14.1, "PBEsol": 15.1, "LDA": 14.8}], "agreement": {"margin": 0.4, "all methods": {"on_each_member's_sign": {"agree": 2, "disagree": 0}, "on_each_pair's_order": {"agree": 0, "disagree": 1}}, "PBEsol against r²SCAN+rVV10": {"on_each_member's_sign": {"agree": 2, "disagree": 0}, "on_each_pair's_order": {"agree": 0, "disagree": 1}, "mean_difference": -0.4, "mean_absolute_difference_as_percent_of_the_mean_size": 9.2, "mean_absolute_difference_in_changes_between_members_as_percent_of_their_mean_size": 121.7}, "LDA against r²SCAN+rVV10": {"on_each_member's_sign": {"agree": 2, "disagree": 0}, "on_each_pair's_order": {"agree": 1, "disagree": 0}, "mean_difference": 0.0, "mean_absolute_difference_as_percent_of_the_mean_size": 4.6, "mean_absolute_difference_in_changes_between_members_as_percent_of_their_mean_size": 60.9}}}, {"quantity": "the permittivity between fields of ±1 MV/cm along the most polarisable axis", "methods_and_checks": ["DFT in VASP at 0 K, in small ordered cells, from structures that the learned potential PET-MAD proposed. Each functional has its own relaxations. Of the checks against measurements that bear on such cells, r²SCAN+rVV10 passed none and missed 1, as the members' records say. A doped cell is one arrangement in one shape of cell, either of which can decide the sign of a change."], "members": [{"member": "Ba", "note": "As the cell repeats, its added Ba and Zr atoms form an endless network of sites under 4 Å apart. The field switches it in the LDA. Its own record lists a doubt.", "r²SCAN+rVV10": 63.3, "PBEsol": 74.5, "LDA": 137.0}, {"member": "Ca", "note": "As the cell repeats, its added Ca and Zr atoms form an endless network of sites under 4 Å apart. The field switches it in r²SCAN+rVV10 and PBEsol. Its own record lists a doubt.", "r²SCAN+rVV10": 96.8, "PBEsol": 107.0, "LDA": 88.0}], "agreement": {"margin": 2.6, "all methods": {"on_each_member's_sign": {"agree": 2, "disagree": 0}, "on_each_pair's_order": {"agree": 0, "disagree": 1}}, "PBEsol against r²SCAN+rVV10": {"on_each_member's_sign": {"agree": 2, "disagree": 0}, "on_each_pair's_order": {"agree": 1, "disagree": 0}, "mean_difference": 10.7, "mean_absolute_difference_as_percent_of_the_mean_size": 13.4, "mean_absolute_difference_in_changes_between_members_as_percent_of_their_mean_size": 3.0}, "LDA against r²SCAN+rVV10": {"on_each_member's_sign": {"agree": 2, "disagree": 0}, "on_each_pair's_order": {"agree": 0, "disagree": 1}, "mean_difference": 32.5, "mean_absolute_difference_as_percent_of_the_mean_size": 51.5, "mean_absolute_difference_in_changes_between_members_as_percent_of_their_mean_size": 246.3}}}, {"quantity": "the gap, in eV", "methods_and_checks": ["DFT in VASP at 0 K, in small ordered cells, from structures that the learned potential PET-MAD proposed. Each functional has its own relaxations, but for the hybrids and any G₀W₀, which are on the r²SCAN+rVV10 structures. Of the checks against measurements that bear on such cells, HSE06 passed 1 and missed none, as the members' records say. A doped cell is one arrangement in one shape of cell, either of which can decide the sign of a change."], "members": [{"member": "Ba", "note": "As the cell repeats, its added Ba and Zr atoms form an endless network of sites under 4 Å apart. Its own record lists a doubt.", "r²SCAN+rVV10": 3.04, "PBEsol": 2.65, "LDA": 2.59, "HSE06": 4.18, "dielectric-dependent hybrid": 4.38}, {"member": "Ca", "note": "As the cell repeats, its added Ca and Zr atoms form an endless network of sites under 4 Å apart. Its own record lists a doubt.", "r²SCAN+rVV10": 3.15, "PBEsol": 2.79, "LDA": 2.7, "HSE06": 4.33, "dielectric-dependent hybrid": 4.53}], "agreement": {"margin": 0.02, "all methods": {"on_each_member's_sign": {"agree": 2, "disagree": 0}, "on_each_pair's_order": {"agree": 1, "disagree": 0}}, "PBEsol against r²SCAN+rVV10": {"on_each_member's_sign": {"agree": 2, "disagree": 0}, "on_each_pair's_order": {"agree": 1, "disagree": 0}, "mean_difference": -0.375, "mean_absolute_difference_as_percent_of_the_mean_size": 12.1, "mean_absolute_difference_in_changes_between_members_as_percent_of_their_mean_size": 27.3}, "LDA against r²SCAN+rVV10": {"on_each_member's_sign": {"agree": 2, "disagree": 0}, "on_each_pair's_order": {"agree": 1, "disagree": 0}, "mean_difference": -0.45, "mean_absolute_difference_as_percent_of_the_mean_size": 14.5, "mean_absolute_difference_in_changes_between_members_as_percent_of_their_mean_size": 0.0}, "HSE06 against r²SCAN+rVV10": {"on_each_member's_sign": {"agree": 2, "disagree": 0}, "on_each_pair's_order": {"agree": 1, "disagree": 0}, "mean_difference": 1.16, "mean_absolute_difference_as_percent_of_the_mean_size": 37.5, "mean_absolute_difference_in_changes_between_members_as_percent_of_their_mean_size": 36.4}, "dielectric-dependent hybrid against r²SCAN+rVV10": {"on_each_member's_sign": {"agree": 2, "disagree": 0}, "on_each_pair's_order": {"agree": 1, "disagree": 0}, "mean_difference": 1.36, "mean_absolute_difference_as_percent_of_the_mean_size": 43.9, "mean_absolute_difference_in_changes_between_members_as_percent_of_their_mean_size": 36.4}}}]}